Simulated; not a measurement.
{"material": "amorphous SiO₂/largely crystalline HfO₂ with an oxide layer of 75% Pr and 25% Gd", "family": "dipole layers between amorphous silica and largely crystalline hafnia", "design": {"dopant": "Pr", "codopant": "Gd", "share": 25}, "added_cations_1e14_per_cm2": {"Gd": 1.81, "Pr": 5.44}, "method": "Learned potentials made this structure. NEP89 quenched the two films, and PET-MAD relaxed them, and then, with every mass set to 25 u, melted the middle of the stack at 5000 K, held it at 3200 K for 4.5 ps, cooled it to 1400 K in 9 ps and then to 100 K, and relaxed it. r²SCAN in VASP at 420 eV (PAW, Γ point, dipole correction) then relaxed it for up to 12 steps, towards 0.12 eV/Å. Atoms tagged 0 stayed where the potentials put them, and those tagged 2 moved as one body. A threshold shift is the vacuum step of a blank, which is the same stack with a layer of HfO₂, less this stack's. The learned potential is poor for open 4f shells, so it melted Y in place of Gd, and only the DFT relaxation tells the two apart. There Gd is trivalent, with its 4f electrons held in the core, so their levels are left out of the gap. The learned potential is poor for open 4f shells, so it melted La in place of Pr, and only the DFT relaxation tells the two apart. There Pr is trivalent, with its 4f electrons held in the core, so their levels are left out of the gap. Our DFT code has no PAW file of Eu, Gd or Yb with 4f in the core, so VASP calculated these cells. The undoped ones are our DFT code's.", "check_against_measurements": "This method missed its check: for six elements, differences between mean shifts were 0.32 V off, where 0.25 was allowed and predicting no change gives 0.44. That supports a large change's direction, and not its size. The other quantities are unchecked. Measured with Gd alone, in other stacks: about −0.35 V from a cap of unknown dose, though +0.11 V without the gate's silicon overlayer (Caraveo-Frescas et al., Applied Physics Letters, 2012). No measured shift was compared for Pr.", "limits": "There is no silicon channel, gate metal or fixed charge, and the layer was put at the interface by hand. The potentials have no explicit long-range electrostatics. PET-MAD's energies favour large dipoles more than r²SCAN's do, so it probably exaggerates differences between layers. The slab's free faces can set its gap. The melt's height is fixed by an assumed volume for each oxide, which the added thickness mostly repeats.", "note": "This is one small glass. Its step scatters from glass to glass by 0.6 to 1.2 V, depending on the layer, so only the mean of many is a prediction. A state's shares are of its weight inside VASP's PAW spheres, and another division would give other shares.", "caution": "Some of these results are doubtful; see the notes after them.", "zero_of_the_shifts": "The blank only adds HfO₂ to HfO₂, which should shift nothing, yet its vacuum step lies 0.26 ± 0.05 V from that of the stack with no layer, for an unknown cause. So the zero of these shifts is unsure by about that much, and those from the blank were mostly more negative than the measured ones.", "threshold_shift_of_all_cells_V": {"mean": -0.551, "standard_error": 0.065, "cells": 128, "mean_from_the_stack_with_no_layer": -0.287}, "r2SCAN": {"vacuum_step_hafnia_less_silica_eV": -1.26, "slab_gap_eV": 4.353, "highest_filled_state_shares": {"O": 0.92, "Si": 0.0, "Hf": 0.03, "Pr": 0.01, "Gd": 0.04}, "lowest_empty_state_shares": {"O": 0.14, "Si": 0.0, "Hf": 0.86, "Pr": 0.0, "Gd": 0.0}, "threshold_shift_V": 0.089, "largest_force_left_eV_per_angstrom": 0.287, "dopants": {"Gd": {"effective_coordination_number": 4.76, "oxygen_bond_angstrom": 2.254, "share_of_its_oxygens_on_Si": 0.11, "share_of_its_oxygens_on_Hf": 0.78}, "Pr": {"effective_coordination_number": 5.42, "oxygen_bond_angstrom": 2.416, "share_of_its_oxygens_on_Si": 0.37, "share_of_its_oxygens_on_Hf": 0.67}}, "Si_O_Si_bridges": 42, "oxygens_on_one_Si": 12, "O_O_bonds": 0}, "structure_from_the_learned_potentials": {"cell_angstrom": [10.5, 10.5, 29.0], "elements": "O O O O O Si Si O O O O O O O Si O O Si O O O Si Si Si Si O O Si O O O Si O Si O O O O O O O Si O O O Si O Si O O Si Si O O Si O Si O O Si Si O O O Si O Si O O Si O Si Hf Hf Hf Hf Hf O O O O Hf O O Hf O Hf Hf Hf O O O O Hf O Hf O O O O O O O O O O O O O O O Hf Hf O Hf O Hf O O O Hf O Hf O O O O Hf O Hf O Hf Hf Hf O O O O O O O O O Hf Pr O Pr O Gd O Pr O O O Pr Pr O Gd O O O O O Pr", "tags": "11101111001111100001111010001011000001101101100001000001001011000110000121212121212221212211122211122221221121121221221211112211111121221221221111111111111111111111", "positions_angstrom": [[2.843, 8.551, 12.801], [2.174, 7.774, 10.371], [2.215, 4.57, 9.947], [6.349, 4.383, 5.658], [6.823, 8.943, 9.216], [3.189, 4.9, 11.227], [2.612, 2.459, 13.004], [4.623, 5.362, 10.659], [3.03, 7.819, 6.01], [0.044, 4.913, 8.388], [10.476, 0.46, 9.656], [10.447, 0.5, 14.099], [9.746, 1.843, 11.896], [7.073, 5.151, 11.669], [1.908, 7.519, 11.963], [4.617, 9.996, 6.178], [5.6, 1.878, 5.664], [1.66, 4.864, 8.444], [2.139, 3.711, 7.412], [2.478, 6.01, 12.15], [7.482, 8.775, 11.84], [7.237, 10.332, 18.248], [2.469, 8.93, 9.298], [7.954, 4.515, 5.922], [6.216, 5.114, 10.293], [3.749, 8.804, 8.359], [10.024, 2.492, 7.344], [2.183, 3.877, 5.791], [6.297, 3.458, 9.836], [4.959, 3.397, 7.737], [0.396, 7.629, 12.484], [10.261, 1.955, 13.438], [3.728, 3.622, 5.361], [8.817, 10.15, 6.058], [9.662, 0.844, 5.326], [1.021, 2.878, 5.196], [1.15, 9.013, 8.357], [1.659, 7.918, 16.511], [6.543, 6.297, 9.17], [2.187, 6.271, 7.849], [2.341, 1.489, 11.745], [3.562, 0.887, 10.85], [5.723, 0.973, 8.137], [9.304, 8.684, 9.888], [2.734, 10.302, 10.035], [6.803, 7.678, 8.209], [1.872, 5.429, 5.383], [10.202, 9.527, 8.84], [5.679, 7.827, 7.04], [4.816, 0.32, 11.677], [5.149, 3.364, 6.11], [10.038, 2.383, 5.716], [9.385, 9.998, 7.559], [8.171, 4.303, 7.537], [5.798, 0.552, 6.554], [4.098, 2.068, 9.87], [9.48, 3.697, 8.286], [8.848, 3.365, 5.176], [1.124, 2.862, 13.577], [4.233, 8.568, 6.845], [7.873, 9.358, 10.4], [9.183, 2.891, 9.665], [7.244, 10.468, 6.175], [8.555, 5.945, 5.405], [9.135, 7.288, 6.125], [3.449, 3.716, 12.354], [5.355, 2.416, 8.931], [8.223, 7.359, 7.484], [0.26, 7.228, 6.302], [1.817, 6.752, 6.338], [8.934, 8.699, 5.323], [9.403, 1.428, 10.37], [0.951, 1.484, 23.388], [4.806, 4.959, 19.682], [3.546, 3.234, 22.303], [10.333, 8.42, 19.716], [8.794, 6.734, 22.28], [3.739, 3.28, 20.213], [2.429, 4.983, 22.008], [1.651, 8.801, 19.006], [7.674, 4.985, 21.995], [10.361, 6.955, 16.416], [4.917, 3.238, 23.776], [7.359, 10.228, 23.813], [6.211, 1.482, 23.399], [9.435, 10.212, 20.066], [3.547, 6.736, 22.3], [10.158, 4.871, 19.656], [8.792, 10.234, 22.279], [2.103, 3.232, 23.824], [8.979, 3.193, 20.114], [8.98, 5.333, 17.916], [6.941, 8.814, 18.874], [6.211, 4.984, 23.396], [10.161, 3.234, 23.755], [0.955, 4.981, 23.39], [1.205, 5.497, 17.103], [0.976, 3.534, 19.349], [6.313, 10.249, 16.88], [4.956, 1.49, 21.818], [4.956, 8.484, 21.816], [7.36, 6.734, 23.811], [2.102, 6.734, 23.817], [4.256, 1.301, 17.96], [7.675, 8.483, 21.992], [10.203, 1.487, 21.798], [3.79, 5.344, 17.963], [2.519, 0.456, 16.381], [10.204, 8.488, 21.8], [6.171, 6.531, 19.742], [8.664, 0.36, 17.68], [6.213, 8.481, 23.395], [7.737, 6.846, 18.507], [7.359, 3.235, 23.813], [0.955, 8.485, 23.388], [3.659, 6.858, 20.111], [3.544, 10.237, 22.299], [4.915, 10.237, 23.771], [4.128, 8.422, 17.891], [2.1, 10.235, 23.82], [5.486, 8.3, 16.063], [4.069, 3.159, 16.045], [5.133, 1.846, 19.643], [5.976, 3.568, 18.937], [10.162, 6.735, 23.754], [4.915, 6.736, 23.776], [0.92, 6.512, 19.534], [5.046, 8.344, 19.741], [9.385, 8.005, 17.896], [4.554, 1.213, 15.713], [10.026, 2.584, 17.288], [2.393, 6.876, 18.188], [8.792, 3.235, 22.28], [2.753, 10.333, 18.281], [2.428, 1.486, 22.005], [10.204, 4.982, 21.802], [6.846, 4.223, 15.006], [2.43, 8.488, 22.007], [4.954, 4.989, 21.817], [1.322, 1.034, 18.833], [10.159, 10.24, 23.753], [7.675, 1.483, 22.002], [6.96, 8.591, 14.644], [9.921, 1.62, 19.137], [8.326, 10.471, 15.299], [4.565, 6.886, 15.091], [5.185, 8.967, 12.875], [9.521, 5.743, 15.06], [8.8, 3.97, 16.078], [8.962, 6.796, 20.202], [1.738, 9.487, 14.706], [8.99, 2.643, 14.207], [4.026, 10.188, 20.054], [6.323, 1.355, 14.634], [1.982, 3.158, 17.375], [8.817, 7.212, 13.311], [3.456, 1.603, 14.043], [5.118, 5.061, 16.078], [6.792, 0.804, 19.426], [6.523, 6.68, 16.932], [9.867, 8.445, 15.068], [4.375, 9.673, 15.0], [8.03, 0.508, 10.438], [6.81, 3.054, 13.149]]}, "structure_after_r2SCAN": {"cell_angstrom": [10.5, 10.5, 29.0], "elements": "O O O O O Si Si O O O O O O O Si O O Si O O O Si Si Si Si O O Si O O O Si O Si O O O O O O O Si O O O Si O Si O O Si Si O O Si O Si O O Si Si O O O Si O Si O O Si O Si Hf Hf Hf Hf Hf O O O O Hf O O Hf O Hf Hf Hf O O O O Hf O Hf O O O O O O O O O O O O O O O Hf Hf O Hf O Hf O O O Hf O Hf O O O O Hf O Hf O Hf Hf Hf O O O O O O O O O Hf Pr O Pr O Gd O Pr O O O Pr Pr O Gd O O O O O Pr", "tags": "11101111001111100001111010001011000001101101100001000001001011000110000121212121212221212211122211122221221121121221221211112211111121221221221111111111111111111111", "positions_angstrom": [[2.713, 8.612, 12.844], [2.261, 7.813, 10.384], [2.208, 4.602, 9.947], [6.349, 4.383, 5.658], [6.797, 8.946, 9.203], [3.221, 4.986, 11.176], [2.612, 2.61, 12.86], [4.635, 5.456, 10.567], [3.03, 7.819, 6.01], [0.044, 4.913, 8.388], [10.435, 0.469, 9.687], [10.616, 0.753, 13.964], [9.556, 1.963, 11.901], [7.094, 5.296, 11.577], [1.873, 7.546, 11.956], [4.617, 9.996, 6.178], [5.6, 1.878, 5.664], [1.66, 4.864, 8.444], [2.139, 3.711, 7.412], [2.558, 6.076, 12.155], [7.453, 8.728, 11.81], [7.394, 10.966, 17.809], [2.471, 8.956, 9.29], [7.954, 4.515, 5.922], [6.214, 5.154, 10.224], [3.749, 8.804, 8.359], [10.024, 2.492, 7.344], [2.183, 3.877, 5.791], [6.303, 3.492, 9.832], [4.959, 3.397, 7.737], [0.31, 7.528, 12.263], [10.332, 2.194, 13.333], [3.728, 3.622, 5.361], [8.817, 10.15, 6.058], [9.662, 0.844, 5.326], [1.021, 2.878, 5.196], [1.15, 9.013, 8.357], [1.89, 8.182, 16.322], [6.547, 6.295, 9.096], [2.187, 6.271, 7.849], [2.329, 1.548, 11.681], [3.535, 0.869, 10.819], [5.723, 0.973, 8.137], [9.281, 8.686, 9.869], [2.646, 10.384, 9.934], [6.803, 7.678, 8.209], [1.872, 5.429, 5.383], [10.202, 9.527, 8.84], [5.679, 7.827, 7.04], [4.714, 0.167, 11.63], [5.149, 3.364, 6.11], [10.038, 2.383, 5.716], [9.385, 9.998, 7.559], [8.171, 4.303, 7.537], [5.798, 0.552, 6.554], [4.142, 2.064, 9.895], [9.48, 3.697, 8.286], [8.848, 3.365, 5.176], [1.12, 3.172, 13.257], [4.233, 8.568, 6.845], [7.85, 9.342, 10.386], [9.132, 2.888, 9.645], [7.244, 10.468, 6.175], [8.555, 5.945, 5.405], [9.135, 7.288, 6.125], [3.55, 3.776, 12.23], [5.37, 2.419, 8.936], [8.223, 7.359, 7.484], [0.26, 7.228, 6.302], [1.817, 6.752, 6.338], [8.934, 8.699, 5.323], [9.336, 1.434, 10.364], [1.272, 2.274, 23.18], [5.138, 5.712, 19.481], [3.866, 4.024, 22.095], [10.548, 9.17, 19.494], [9.114, 7.524, 22.072], [4.093, 4.034, 19.999], [2.75, 5.772, 21.799], [1.819, 9.517, 18.676], [7.995, 5.774, 21.787], [10.558, 7.361, 16.292], [5.237, 4.028, 23.568], [7.679, 11.018, 23.605], [6.531, 2.272, 23.191], [9.756, 11.026, 19.841], [3.867, 7.525, 22.092], [10.567, 5.661, 19.414], [9.112, 11.023, 22.071], [2.423, 4.021, 23.616], [9.275, 4.054, 19.963], [9.169, 5.982, 17.715], [7.188, 9.501, 18.584], [6.532, 5.773, 23.188], [10.481, 4.023, 23.547], [1.276, 5.771, 23.182], [1.28, 6.016, 17.543], [1.308, 4.189, 19.638], [6.247, 10.801, 16.614], [5.276, 2.28, 21.609], [5.277, 9.274, 21.608], [7.68, 7.524, 23.602], [2.422, 7.524, 23.608], [4.468, 2.086, 17.83], [7.996, 9.273, 21.784], [10.524, 2.277, 21.59], [3.96, 5.958, 17.843], [2.846, 0.818, 16.354], [10.524, 9.278, 21.592], [6.486, 7.274, 19.635], [8.749, 0.746, 17.02], [6.533, 9.271, 23.186], [7.999, 7.508, 18.321], [7.68, 4.025, 23.604], [1.275, 9.275, 23.179], [3.978, 7.577, 19.945], [3.865, 11.027, 22.091], [5.236, 11.027, 23.563], [4.341, 9.038, 17.802], [2.421, 11.024, 23.612], [5.577, 8.769, 15.95], [4.223, 3.622, 15.762], [5.493, 2.585, 19.42], [6.248, 4.33, 18.62], [10.482, 7.525, 23.546], [5.236, 7.525, 23.568], [1.225, 7.37, 19.638], [5.386, 9.04, 19.567], [9.675, 8.587, 17.713], [4.662, 1.651, 15.517], [10.51, 3.255, 17.451], [2.606, 7.549, 18.166], [9.113, 4.024, 22.072], [3.098, 10.989, 18.255], [2.748, 2.276, 21.797], [10.524, 5.772, 21.594], [7.167, 4.749, 14.868], [2.751, 9.277, 21.798], [5.274, 5.778, 21.609], [1.826, 1.794, 18.882], [10.48, 11.029, 23.545], [7.995, 2.273, 21.793], [7.032, 8.884, 14.528], [10.479, 2.493, 19.348], [8.378, 10.748, 14.864], [4.774, 7.3, 14.89], [5.144, 8.841, 12.829], [9.921, 5.946, 15.028], [9.065, 4.29, 16.112], [9.225, 7.534, 19.999], [1.964, 9.92, 14.649], [9.143, 2.864, 14.23], [4.431, 10.916, 19.893], [6.321, 1.753, 14.331], [2.473, 3.811, 17.622], [8.868, 7.308, 13.321], [3.288, 1.773, 14.024], [5.372, 5.487, 15.927], [7.094, 1.559, 18.938], [6.631, 7.226, 16.895], [9.939, 8.685, 14.9], [4.454, 9.994, 14.784], [7.988, 0.49, 10.443], [7.14, 3.429, 13.044]]}, "notes_on_the_results": {"known_limit": "Where our DFT code holds a lanthanide's 4f shell in the core, it uses pslibrary's PAW files with an added f projector. That projector was set by agreement with VASP, so a repeat in VASP isn't wholly independent. "}, "run_times": ["melt and quench of 2 cells with the learned potential PET-MAD, 64 runs (164 atoms): 1,934 to 5,823 s each on 4 vCPUs (AMD EPYC, Intel Xeon).", "r²SCAN relaxation in VASP, 128 runs (164 atoms): 898 to 4,539 s each on 16 vCPUs (AMD EPYC, Intel Xeon).", "HSE06 single point in VASP, 4 runs (164 atoms): 1,324 to 2,390 s each on 16 vCPUs (AMD EPYC, Intel Xeon)."]}